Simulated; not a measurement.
{"formula": "Cr3MnRh12", "space_group": "P4/mmm", "property": "altermagnetism and spin splitting", "method": {"name": "r²SCAN", "program": "dft", "known_error": "Its classing of a given order agreed with a second analysis for all 137 antiferromagnets in our tests, so it is as sure as the calculated order and structure."}, "notes": ["The remaining notes are on the crystal's structure and ground state.", "r²SCAN puts the magnetic metals Cr, Fe and Co too low in energy beside many of their compounds, so one that has been made can seem unstable, most of all where that element is among its competing phases.", "r²SCAN can give a metal moments that are too large, or that the real one lacks, and can choose the wrong order."], "values": {"is_altermagnet": false, "largest_spin_moment_within_a_sphere_μB": 3.8}, "structure": {"cell": {"a": 3.789, "c": 15.172}, "sites": [["Cr", "1a", 0, 0, 0], ["Cr", "2g", 0, 0, 0.2499], ["Mn", "1b", 0, 0, 0.5], ["Rh", "1c", 0.5, 0.5, 0], ["Rh", "1d", 0.5, 0.5, 0.5], ["Rh", "2h", 0.5, 0.5, 0.2493], ["Rh", "4i", 0, 0.5, 0.1248], ["Rh", "4i", 0, 0.5, 0.3732]], "relaxed_in": "r²SCAN", "starting_structure": "a calculated one from the Alexandria database"}, "ground_state": {"method": "r²SCAN", "program": "dft", "energy_above_hull_meV_per_atom": 4, "magnetic_order": "antiferromagnetic"}, "notes_on_the_results": {"notes": ["In the calculated order, spins are opposed in all of the Cr1–Cr1 pairs at 3.79 Å and in all of the Cr2–Cr2 pairs at 3.79 Å. An element's sites are numbered as they come in the structure. The real crystal's pattern can be another.", "It isn't an altermagnet, since a translation takes one spin's atoms to the other's, which makes the two spins' bands the same at every k-point. None of the orders that were searched is one."]}}